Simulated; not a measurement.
{"formula": "Fe5Rh3", "space_group": "Cmmm", "property": "orbital make-up of the electronic states", "method": {"name": "r²SCAN, with Löwdin's projections of the states", "program": "our DFT code", "known_error": "In our tests on 61 crystals, our DFT code and VASP agreed within 0.05 eV on a centre and 1 point on a share nine times in ten, but another choice of orbitals often changes a share by 10 to 60% of itself, and typically moves a centre by 0.1 eV, or by 0.3 for an early metal's d and 0.7 for a metal's p."}, "notes": ["Our DFT code projects the states on free atoms' orbitals, made orthogonal by Löwdin's method, and our own script averages over energy, so counts and shares are approximate.", "A shell's centre is the mean energy of the middle 80% of its filled states, over all its element's atoms, and its marks are the means around their 10% and 90% points. Its count includes its share of the bonds, so a formally empty shell has one too.", "Energies are from the Fermi level, and states are counted down to −12 eV. A shell may have gaps between its marks, so its centre is a mean and needn't be a level. Weight in a distant band can pull a mark far out, and the centre too.", "Densities of states are of both spins, and are converged to about 5%, except beside narrow peaks and in dips. Those at the Fermi level are averaged over about 0.1 eV, so beside a steep edge they take in its tail.", "The rest of the states lies in shells that aren't named, such as most elements' outer s, or in no orbital, as between the atoms. Most metals' empty p shells aren't projected on, so their neighbours' counts and shares take in part of that weight.", "The remaining notes are on the crystal's structure and ground state.", "r²SCAN can give a metal moments that are too large, or that the real one lacks, and can choose the wrong order."], "caution": "The crystal's structure or ground state is in some doubt; see the notes after the results.", "structure": {"cell": {"a": 5.93, "b": 8.392, "c": 4.188}, "sites": [["Fe", "2a", 0, 0, 0], ["Fe", "4e", 0.25, 0.25, 0], ["Fe", "4h", 0.2427, 0, 0.5], ["Rh", "2b", 0.5, 0, 0], ["Rh", "4j", 0, 0.2509, 0.5]], "relaxed_in": "r²SCAN", "starting_structure": "a calculated one from the Alexandria database"}, "values": {"filled_shells": {"Fe 3d": {"electrons_per_atom": 6.5, "centre_eV": -3.44, "lower_mark_eV": -5.5, "upper_mark_eV": -1.2}, "Rh 4d": {"electrons_per_atom": 8.4, "centre_eV": -3.33, "lower_mark_eV": -5.6, "upper_mark_eV": -1.5}}, "states_at_the_fermi_level_per_eV_per_atom": 0.28, "mean_states_per_eV_per_atom_in_ranges_from_the_fermi_level": {"−1.5 to 0 eV": 0.69, "−0.3 to 0 eV": 0.19, "0 to 0.3 eV": 0.59, "0 to 1.5 eV": 1.06}, "shares_at_the_fermi_level_percent": {"Fe 3d": 66, "Rh 4d": 15, "the rest": 18}, "states_at_the_fermi_level_per_eV_per_atom_of_its_element": {"Fe 3d": 0.29, "Rh 4d": 0.11}}, "ground_state": {"method": "r²SCAN", "program": "our DFT code", "energy_above_hull_meV_per_atom": 0, "magnetic_order": "ferromagnetic"}, "notes_on_the_results": {"notes": ["Within 1.5 eV of the Fermi level the density of states, per eV and atom and averaged over about 0.1 eV, is highest (1.47) at the lower end of that range. Within 1.5 eV of the Fermi level it is lowest (0.18) at −0.15 eV.", "The remaining notes are on the crystal's structure and ground state.", "The ground state leaves out spin–orbit coupling, which is strong on Rh, and can change or remove the moments, and with them the order and any gap."]}, "run_times": {"this_property": ["Our DFT code, r²SCAN single point with density of states (8 atoms, 576 k-points, 3,136-point k-mesh for the density of states, spin-polarised): 68 s on 16 vCPUs (AMD EPYC)."]}}